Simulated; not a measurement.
{"formula": "SnP2S6", "space_group": "R3", "property": "relaxed structure and ground state", "method": {"name": "r²SCAN", "program": "ABINIT 10.8.3", "in_general": "The crystal is relaxed with density functional theory in ABINIT, a plane-wave PAW code, using r²SCAN, a meta-GGA functional, with spin. DFT starts from a learned potential's guess (PET-MAD or PET-OMat) where that lies near the starting structure, and from the starting structure too where the guess goes far. A few collinear magnetic orders are tried wherever a moment survives, and the relaxation keeps the starting symmetry unless such an order lowers it. All this is at 0 K, for perfectly ordered crystals, without zero-point energy, spin–orbit coupling, a Hubbard U or long-range dispersion forces. ABINIT's PAW files are the JTH set, which was made with PBE."}, "structure": {"cell": {"a": 6.074, "c": 20.298}, "sites": [["Sn", "3a", 0, 0, 0], ["P", "3a", 0, 0, 0.2782], ["P", "3a", 0, 0, 0.3877], ["S", "9b", 0.0189, 0.3389, 0.0817], ["S", "9b", 0.0196, 0.6819, 0.9179]], "relaxed_in": "r²SCAN", "starting_structure": "a calculated one from the Materials Project", "before_relaxation": {"space_group": "R3", "cell": {"a": 6.059, "c": 20.255}, "sites": [["Sn", "3a", 0, 0, 0], ["P", "3a", 0, 0, 0.2782], ["P", "3a", 0, 0, 0.3877], ["S", "9b", 0.0183, 0.3397, 0.0816], ["S", "9b", 0.0191, 0.6808, 0.9179]]}}, "values": {"volume_Å3_per_atom": 24.02, "density_g_per_cm3": 2.86, "formation_energy_eV_per_atom": -0.356, "band_gap_eV": 1.56, "least_direct_gap_eV": 1.77, "magnetic_order": "none"}, "notes_on_the_results": {"notes": ["Relaxed SnP₂S₆: space group R3, 9 atoms in the primitive cell, 24.02 Å³ per atom, 2.86 g/cm³", "Neighbours: Sn has 6 S at 2.60 Å [SnS₆ octahedron, angles 83 to 100°]. P1 has 3 S at 2.03 Å and 1 P at 2.22 Å. P2 has 3 S at 2.03 Å and 1 P at 2.22 Å. S1 has 1 P at 2.03 Å and 1 Sn at 2.60 Å (P–S–Sn 104°). S2 has 1 P at 2.03 Å and 1 Sn at 2.60 Å (P–S–Sn 105°).", "The strongest bonds, judged by their lengths, form layers, and the shortest contact between those is S–S at 3.96 Å.", "Formation energy: −0.356 eV per atom, from grey Sn (space group Fd-3m), black P (space group Cmce; measured enthalpies usually start from red P or else from white P, which lies higher) and orthorhombic S₈ (space group Fddd).", "Magnetism: no moments survive from a start with parallel spins.", "Band gap (r²SCAN): 1.56 eV, indirect, from a point near k = (0.68, −0.34, 0.35) to Γ. The least direct gap is 1.77 eV, at a point near k = (0.66, −0.34, 0.09). Here k is in the reciprocal axes of the conventional cell."]}, "run_times": {"this_calculation": ["ABINIT, r²SCAN single point (9 atoms, 25 k-points, spin-polarised, light settings): 1.9 min on 16 vCPUs (AMD EPYC).", "The learned potential PET-OMat, finite-difference Hessian to precondition DFT's relaxation, 2 runs (9 atoms): 8 to 11 s each on 4 vCPUs.", "ABINIT, r²SCAN relaxation, 2 runs (9 atoms): 7.7 min (25 k-points, 4 steps) and 11 min (100 k-points, 3 steps) on 16 vCPUs (Intel Xeon).", "ABINIT, r²SCAN single point with band energies (9 atoms, 50 k-points, bands at 135 k-points): 5.7 min on 16 vCPUs (Intel Xeon).", "Together these used 6.9 vCPU-hours."]}}